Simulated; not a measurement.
{"formula": "Ni2PdPt", "space_group": "Cmmm", "property": "orbital make-up of the electronic states", "method": {"name": "r²SCAN, with Löwdin's projections of the states", "program": "our DFT code", "known_error": "In our tests on 61 crystals, our DFT code and VASP agreed within 0.05 eV on a centre and 1 point on a share nine times in ten, but another choice of orbitals often changes a share by 10 to 60% of itself, and typically moves a centre by 0.1 eV, or by 0.3 for an early metal's d and 0.7 for a metal's p."}, "notes": ["Our DFT code projects the states on free atoms' orbitals, made orthogonal by Löwdin's method, and our own script averages over energy, so counts and shares are approximate.", "A shell's centre is the mean energy of the middle 80% of its filled states, over all its element's atoms, and its marks are the means around their 10% and 90% points. Its count includes its share of the bonds, so a formally empty shell has one too.", "Energies are from the Fermi level, and states are counted down to −12 eV. A shell may have gaps between its marks, so its centre is a mean and needn't be a level. Weight in a distant band can pull a mark far out, and the centre too.", "Densities of states are of both spins, and are converged to about 5%, except beside narrow peaks and in dips. Those at the Fermi level are averaged over about 0.1 eV, so beside a steep edge they take in its tail.", "The rest of the states lies in shells that aren't named, such as most elements' outer s, or in no orbital, as between the atoms. Most metals' empty p shells aren't projected on, so their neighbours' counts and shares take in part of that weight.", "These states are calculated without spin–orbit coupling, which would split Pt 5d.", "The remaining notes are on the crystal's structure and ground state.", "r²SCAN can give a metal moments that are too large, or that the real one lacks, and can choose the wrong order."], "structure": {"cell": {"a": 5.409, "b": 7.162, "c": 2.696}, "sites": [["Ni", "4e", 0.25, 0.25, 0], ["Pd", "2c", 0.5, 0, 0.5], ["Pt", "2d", 0, 0, 0.5]], "relaxed_in": "r²SCAN", "starting_structure": "a calculated one from the Alexandria database"}, "values": {"filled_shells": {"Ni 3d": {"electrons_per_atom": 8.7, "centre_eV": -2.03, "lower_mark_eV": -4.2, "upper_mark_eV": -0.6}, "Pd 4d": {"electrons_per_atom": 9.3, "centre_eV": -3.23, "lower_mark_eV": -5.4, "upper_mark_eV": -1.0}, "Pt 5d": {"electrons_per_atom": 9.0, "centre_eV": -3.66, "lower_mark_eV": -5.8, "upper_mark_eV": -1.0}}, "states_at_the_fermi_level_per_eV_per_atom": 0.91, "mean_states_per_eV_per_atom_in_ranges_from_the_fermi_level": {"−1.5 to 0 eV": 1.74, "−0.3 to 0 eV": 1.08, "0 to 0.3 eV": 0.88, "0 to 1.5 eV": 0.61}, "shares_at_the_fermi_level_percent": {"Ni 3d": 58, "Pd 4d": 18, "Pt 5d": 13, "the rest": 11}, "states_at_the_fermi_level_per_eV_per_atom_of_its_element": {"Ni 3d": 1.05, "Pd 4d": 0.65, "Pt 5d": 0.47}}, "ground_state": {"method": "r²SCAN", "program": "our DFT code", "energy_above_hull_meV_per_atom": 18, "magnetic_order": "ferromagnetic"}, "notes_on_the_results": {"notes": ["Within 1.5 eV of the Fermi level the density of states, per eV and atom and averaged over about 0.1 eV, is highest (2.48) at −1.30 eV. Within 1.5 eV of the Fermi level it is lowest (0.23) at the upper end of that range."]}, "run_times": {"this_property": ["Our DFT code, r²SCAN single point with density of states (4 atoms, 832 k-points, 5,400-point k-mesh for the density of states, spin-polarised): 32 s on 16 vCPUs (AMD EPYC)."]}}